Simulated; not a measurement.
{"formula": "Hf2V2GeSi", "space_group": "P4mm", "property": "plasma frequency and Fermi velocity", "method": {"name": "r²SCAN", "program": "The DFT code and BoltzTraP2 26.3.1", "known_error": "In our tests on 28 metals, its plasma frequencies missed the measured ones by 13% in the median and were mostly too high, most of all in the magnets Fe and FeSn, at 1.7 and 2.6 times the measured."}, "notes": ["BoltzTraP2 interpolated the bands from 196 irreducible k-points. The sums over the Fermi surface are at 300 K, without spin–orbit coupling. The plasma frequency is Drude's, unscreened. All electrons are taken to have one mean free path λ, which isn't calculated. Correlations that make electrons heavier are left out."], "values": {"plasma_frequency_eV": 3.76, "rms_fermi_velocity_1e5_m_per_s": 4.9, "resistivity_times_mean_free_path_1e-16_ohm_m2": 17.4, "lowest_plasma_frequency_eV": 2.78, "highest_plasma_frequency_eV": 4.17, "resistivity_times_mean_free_path_along_best_axis_1e-16_ohm_m2": 14.4, "resistivity_times_mean_free_path_along_worst_axis_1e-16_ohm_m2": 29.7}, "structure": {"cell": {"a": 3.663, "c": 7.206}, "sites": [["Hf", "1a", 0, 0, 0], ["Hf", "1b", 0.5, 0.5, 0.2771], ["V", "2c", 0.5, 0, 0.6464], ["Ge", "1a", 0, 0, 0.3939], ["Si", "1b", 0.5, 0.5, 0.8897]], "relaxed_in": "r²SCAN", "starting_structure": "a calculated one from the Open Quantum Materials Database"}, "ground_state": {"method": "r²SCAN", "program": "dft", "energy_above_hull_meV_per_atom": 0, "magnetic_order": "none"}, "notes_on_the_results": {"notes": ["The plasma frequency is 4.17 eV in the ab plane and 2.78 along c, with a root mean square of 3.76. On their own k-mesh, these sums have 0.36 states per eV and atom at the Fermi level.", "The resistivity times λ is 14.4 × 10⁻¹⁶ Ω m² in the ab plane and 29.7 along c, with a harmonic mean of 17.4."]}, "run_times": {"this_property": ["r²SCAN single point with band energies, 3 runs (6 atoms, 486 k-points): from 22 s (bands at 90 k-points) to 38 s (bands at 320 k-points) on 4 vCPUs (AMD EPYC), summing to 92 s.", "BoltzTraP2, band interpolation and Boltzmann transport, 2 runs (6 atoms, 5 bands): 3 s (90 irreducible k-points) and 4 s (196 irreducible k-points) on 4 vCPUs (AMD EPYC).", "Together these used 6.6 vCPU-minutes."]}}